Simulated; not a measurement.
{"formula": "Ba3In2TeO9", "space_group": "P-3m1", "property": "orbital make-up of the electronic states", "method": {"name": "r²SCAN, with Löwdin's projections of the states", "program": "our DFT code", "known_error": "In our tests on 61 crystals, our DFT code and VASP agreed within 0.05 eV on a centre and 1 point on a share nine times in ten, but another choice of orbitals often changes a share by 10 to 60% of itself, and typically moves a centre by 0.1 eV, or by 0.3 for an early metal's d and 0.7 for a metal's p."}, "notes": ["Our DFT code projects the states on free atoms' orbitals, made orthogonal by Löwdin's method, and our own script averages over energy, so counts and shares are approximate.", "A shell's centre is the mean energy of the middle 80% of its filled states, over all its element's atoms, and its marks are the means around their 10% and 90% points. Its count includes its share of the bonds, so a formally empty shell has one too.", "What a shell has below the lowest energy that is counted, as in the 2s bands of N, O and F, is left out, so its count can be short.", "Energies are from the valence-band top, and states are counted down to −12 eV, or −17 for Ba 5p, In 5s and Te 5s. A shell may have gaps between its marks, so its centre is a mean and needn't be a level. Weight in a distant band can pull a mark far out, and the centre too.", "The shares of the highest filled and the lowest empty state are means over any states that are degenerate with them. Those within 0.3 eV can differ, since a flatter band nearby can outweigh that state.", "The rest of the states lies in shells that aren't named, such as most elements' outer s, or in no orbital, as between the atoms. Most metals' empty p shells aren't projected on, so their neighbours' counts and shares take in part of that weight.", "The empty d shell of Ba is projected on for the shares, and not for the counts.", "The d shell of Ba is wide enough to take in part of the neighbours' states, so its weight in the filled states can be too high.", "These states are calculated without spin–orbit coupling, which would split Ba 5p, In 5p and Te 5p.", "The remaining notes are on the crystal's structure and ground state.", "The gap of an oxide of Zn, Cd, In or tetravalent Sn in r²SCAN is often half the real one."], "caution": "The crystal's structure or ground state is in some doubt; see the notes after the results.", "values": {"filled_shells": {"Ba 5p": {"electrons_per_atom": 5.9, "centre_eV": -10.78, "lower_mark_eV": -11.0, "upper_mark_eV": -9.9}, "In 5s": {"electrons_per_atom": 0.5, "centre_eV": -5.43, "lower_mark_eV": -8.1, "upper_mark_eV": -2.9}, "In 5p": {"electrons_per_atom": 0.7, "centre_eV": -3.67, "lower_mark_eV": -8.7, "upper_mark_eV": -1.3}, "Te 5s": {"electrons_per_atom": 0.7, "centre_eV": -9.79, "lower_mark_eV": -11.5, "upper_mark_eV": -8.7}, "Te 5p": {"electrons_per_atom": 1.2, "centre_eV": -5.8, "lower_mark_eV": -6.7, "upper_mark_eV": -3.7}, "O 2p": {"electrons_per_atom": 5.1, "centre_eV": -2.11, "lower_mark_eV": -5.3, "upper_mark_eV": -0.7}}, "shares_within_0.3_eV_of_the_valence_band_top_percent": {"O 2p": 94, "Ba 5d": 2, "the rest": 3}, "shares_within_0.3_eV_of_the_conduction_band_bottom_percent": {"In 5s": 34, "Te 5s": 19, "O 2p": 18, "In 5p": 4, "the rest": 25}, "shares_of_the_highest_filled_state_percent": {"O 2p": 95, "Ba 5d": 1, "the rest": 4}, "shares_of_the_lowest_empty_state_percent": {"In 5s": 36, "Te 5s": 20, "O 2p": 12, "In 5p": 3, "the rest": 28}}, "structure": {"cell": {"a": 5.902, "c": 7.222}, "sites": [["Ba", "1a", 0, 0, 0], ["Ba", "2d", "1/3", "2/3", 0.3149], ["In", "2d", "1/3", "2/3", 0.8348], ["Te", "1b", 0, 0, 0.5], ["O", "3e", 0.5, 0, 0], ["O", "6i", 0.1554, 0.8446, 0.6537]], "relaxed_in": "r²SCAN", "starting_structure": "a calculated one, made by putting other elements into a structure from the Materials Project or the Crystallography Open Database and relaxing it with the learned potential PET-OMat"}, "ground_state": {"method": "r²SCAN", "program": "our DFT code", "energy_above_hull_meV_per_atom": 9, "magnetic_order": "none"}, "notes_on_the_results": {"notes": ["The highest energy at which Ba 5p holds most of the states is −10.46 eV, and the next band begins 0.20 eV above that.", "The remaining notes are on the crystal's structure and ground state.", "The crystal lies 9 meV per atom above another structure of this formula, one built by analogy with a form of Ba₃In₂WO₉, in space group Immm."]}, "run_times": {"this_property": ["Our DFT code, r²SCAN single point with density of states, 2 runs (15 atoms, 144 k-points, 968-point k-mesh for the density of states): 13 to 16 s each on 16 vCPUs (AMD EPYC).", "Of these, the runs added for the analysis of the shells (methods run: r²SCAN) used 3.5 vCPU-minutes.", "Of these, the runs added for the analysis of the band edges (methods run: r²SCAN) used 4.3 vCPU-minutes.", "A calculation may also rest on runs that weren't added for it."]}}